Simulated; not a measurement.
{"formula": "Ti3CrPd12", "space_group": "P4/mmm", "property": "relaxed structure and formation energy", "method": {"name": "r²SCAN", "program": "dft", "known_error": "On magnetic metals in our tests, it missed measured formation enthalpies by 0.08 eV per atom and volumes by 2% on average. Its competing phases and elements may have used any of our builds. Put on one zero, their energies agreed within 0.13 meV per atom in nine of ten, but about one magnetic run in fifty ended in another state."}, "notes": ["A learned potential took the relaxation's first steps, and DFT finished it. No distortion of lower symmetry was looked for, except any that an order of spins or orbitals brings, so the crystal may be unstable against one.", "The hull is built from a list of measured and predicted phases of these elements, in the same method. Most of those were relaxed by a learned potential and then loosely by DFT, which in a few left the potential's cell as it was.", "In our tests the cohesive energies of 22 transition metals missed by 0.4 eV per atom on average, and a compound carries its elements' errors in proportion.", "The states at the Fermi level are averaged over about 0.1 eV.", "A label such as Ti1 counts that element's sites, in the structure's order.", "Our list of phases has no other structure of this formula, so none was compared.", "r²SCAN puts the magnetic metals Cr, Fe and Co too low in energy beside many of their compounds, so one that has been made can seem unstable, most of all where that element is among its competing phases. In our tests, the formation energies of CoSb, Co₂P, Zr₂Co, HfCo₂, FeGe, FeSi and Cr₃Si lay about 0.1 to 0.2 eV per atom above measured ones, but those of Pt's alloys with Cr or Fe (CrPt₃, FePt, FePt₃ and Fe₃Pt) lay about as far below.", "A non-collinear magnetic order, of which none was calculated, may be lower.", "r²SCAN can give a metal moments that are too large, or that the real one lacks, and can choose the wrong order."], "caution": "Some of these results are doubtful; see the notes after them.", "values": {"formation_energy_eV_per_atom": -0.541, "energy_above_hull_meV_per_atom": 0, "cohesive_energy_eV_per_atom": 4.71, "band_gap_eV": 0.0, "states_at_fermi_level_per_eV_per_atom": 0.45, "unenhanced_sommerfeld_coefficient_mJ_per_K2_per_mol_of_atoms": 1.06, "density_g_per_cm3": 10.33, "volume_Å3_per_atom": 14.8, "magnetic_order": "antiferromagnetic", "kind_of_order_is_decided_in_this_method": false, "net_moment_μB_per_formula_unit": 0.0, "dimensions_of_bonding": 3, "is_polar": false, "nearest_neighbours_Å": {"Ti–Pd": 2.68, "Pd–Pd": 2.74, "Cr–Pd": 2.75}, "neighbours": {"Ti1 and Ti2": "12 Pd at 2.68 to 2.81 Å [cuboctahedron]", "Cr": "12 Pd (4 at 2.75 and 8 at 2.80 Å) [cuboctahedron]", "Pd1, Pd3 and Pd4": "8 Pd at 2.74 to 2.75 Å and 4 Ti at 2.74 to 2.81 Å [cuboctahedron]", "Pd2": "4 Cr at 2.75 Å and 8 Pd at 2.80 Å [cuboctahedron]", "Pd5": "2 Ti at 2.68 Å, 8 Pd (2 at 2.74, 4 at 2.75 and 2 at 2.80 Å) and 2 Cr at 2.80 Å [cuboctahedron]"}, "shortest_distances_of_other_pairs_Å": {"Ti–Cr": 3.85, "Ti–Ti": 3.89, "Cr–Cr": 3.89}, "lowest_mixture_of_other_formulas": [{"formula": "TiPd3", "space_group": "P6_3/mmc", "share_of_atoms": 0.75, "formation_energy_eV_per_atom": -0.658, "structure_is_from": "the Materials Project"}, {"formula": "CrPd3", "space_group": "Pm-3m", "share_of_atoms": 0.25, "formation_energy_eV_per_atom": -0.161, "structure_is_from": "the Materials Project"}], "energy_above_that_mixture_meV_per_atom": -7}, "structure": {"cell": {"a": 3.894, "c": 15.613}, "sites": [["Ti", "1a", 0, 0, 0], ["Ti", "2g", 0, 0, 0.2535], ["Cr", "1b", 0, 0, 0.5], ["Pd", "1c", 0.5, 0.5, 0], ["Pd", "1d", 0.5, 0.5, 0.5], ["Pd", "2h", 0.5, 0.5, 0.2476], ["Pd", "4i", 0, 0.5, 0.1236], ["Pd", "4i", 0, 0.5, 0.3711]], "relaxed_in": "r²SCAN", "before_relaxation": {"source": "a calculated one from the Alexandria database", "space_group": "P4/mmm", "cell": {"a": 3.927, "c": 15.685}, "sites": [["Ti", "1a", 0, 0, 0], ["Ti", "2g", 0, 0, 0.2539], ["Cr", "1b", 0, 0, 0.5], ["Pd", "1c", 0.5, 0.5, 0], ["Pd", "1d", 0.5, 0.5, 0.5], ["Pd", "2h", 0.5, 0.5, 0.2485], ["Pd", "4i", 0, 0.5, 0.1241], ["Pd", "4i", 0, 0.5, 0.3724]]}}, "notes_on_the_results": {"notes": ["The formation energy is relative to ω-Ti (lower in r²SCAN than its usual form), antiferromagnetic bcc Cr and fcc Pd (ferromagnetic in r²SCAN, unlike the real metal; the moments lower that metal by about 10 meV per Pd atom).", "The magnetic order is undecided, since the lowest states are too close to rank with confidence."]}, "run_times": {"relaxation_and_ground_state": ["The learned potential PET-OMat, first guess at the structure, which DFT may not use (16 atoms): 8 s on 4 vCPUs (Intel Xeon).", "r²SCAN single point, 3 runs (16 atoms, spin-polarised): from 14 s (32 k-points) to 32 s (196 k-points, light settings) on 4 vCPUs, summing to 78 s.", "r²SCAN single point, 10 runs (spin-polarised): from 11 s (16 atoms, 256 k-points, light settings) to 2.4 min (64 atoms, 108 k-points, light settings) on 16 vCPUs, summing to 6.8 min.", "r²SCAN relaxation, 2 runs (spin-polarised): 28 s (16 atoms, 196 k-points, 5 steps) and 1.7 min (32 atoms, 432 k-points, 4 steps) on 16 vCPUs.", "r²SCAN single point with band energies (32 atoms, 432 k-points, bands at 69 k-points, spin-polarised): 1.9 min on 16 vCPUs (AMD EPYC).", "Together these used 3.0 vCPU-hours."]}}